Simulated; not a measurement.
{"material": "Cmcm ZrGe₂(021) on P6₃/mmc PtSb(10-10)", "family": "joints between two conductors", "design": {"substrate": "PtSb", "film": "ZrGe2", "fit": 1}, "method": "One abrupt interface between two stoichiometric slabs in vacuum, at 0 K, with the film strained to the substrate. Indices are on the axes of each space group's standard setting. Each crystal was relaxed beforehand in r²SCAN+rVV10 in VASP. The learned potential PET-MAD ranked its faces and endings, and with D3 chose the arrangement, and but for magnetic metals and some other magnets set the film's thinning and inner displacements and each slab's far face, which DFT holds as they are. r²SCAN+rVV10 in our DFT code (PAW, 480 eV, dipole correction) relaxed up to 6 Å on each side of the interface, and the same atoms of each slab alone, for up to three pairs of endings. The values are those of the pair with the highest work of separation less the cost of its two cuts, which is the potential's less what the bare slabs gain in DFT.", "check_against_measurements": {"summary": "The works were compared with published values for 30 pairs. The 6 pairs of solid elements, whose values rest on estimated surface energies, were 0.27 J/m² off (root mean square), but the 24 of a metal on a carbide, nitride or boride, mostly measured as liquid drops and then raised by 28% (the median by which the solid metals' calculated surface energies exceed their liquids' measured surface tensions), were 1.3 J/m² too high on average, and their differences hardly beat predicting none (1.15 against 1.26 J/m²). The work functions of 41 faces, nearly all of elements, were 0.31 eV off, and 0.11 eV too low on average. Works between other compounds, and the distance, are unchecked. About a fifth of the library was added after this comparison: most of its magnets, ordered alloys and semimetals, every crystal of over 24 atoms, and those with Pr, Nd or a noble gas.", "properties": {"work of separation": {"bar": "missed, with an error in a change of 1.18 J/m², against a bar of 0.45 and 1.44 for predicting no change", "least_change_taken_as_resolved": "1.45 J/m²"}, "contact potential": {"bar": "missed, with an error in a change of 0.41 eV, against a bar of 0.30 and 0.82 for predicting no change", "least_change_taken_as_resolved": "0.45 eV"}}}, "warnings": ["Nothing tests how far the two crystals would react in time, or whether this interface could be grown. Other faces, endings or oxygen contents can give very different values."], "substrate": {"formula": "PtSb", "space_group": "P6_3/mmc", "lattice_lengths_A": [4.16, 4.16, 5.52], "face": "(10-10)", "cells_in_the_ending": 1, "outer_planes_before_relaxing": "Sb, Pt₂ at 1.2 Å, Sb at 2.4 Å", "on_the_relaxed_bare_face": "each element's outermost atom lies at a depth of 0.0 Å for Sb and 1.2 Å for Pt", "bare_work_function_eV": 4.64}, "film": {"formula": "ZrGe2", "space_group": "Cmcm", "lattice_lengths_A": [3.81, 15.131, 3.762], "face": "(021)", "cells_in_the_ending": 1, "outer_planes_before_relaxing": "Ge, Ge at 0.4 Å, Zr₂ at 1.2 Å, Ge at 2.1 Å", "on_the_relaxed_bare_face": "each element's outermost atom lies at a depth of 0.0 Å for Ge and 1.1 Å for Zr", "note": "The lattice lengths are the unstrained crystal's, and the bare levels the strained film's.", "bare_work_function_eV": 4.65}, "fit": "3 cells of ZrGe₂(021) on 4 of PtSb(10-10), with [3-12] along [2-42-3], in 91.9 Å² and 136 atoms; the film is strained by −1.5% and −3.4% in the plane and +2.0% along its normal", "values": {"work_of_separation_J_per_m2": 1.1, "shortest_distance_across_A": 2.67, "contact_potential_eV": 0.01}, "standard_errors": {}, "definitions": {"work_of_separation_J_per_m2": "The energy to part the interface into two relaxed slabs, with the film still strained.", "shortest_distance_across_A": "The shortest distance between an atom of the substrate and one of the film.", "contact_potential_eV": "The film's work function less the substrate's, on the bare faces that join."}, "search": ["the learned potential PET-MAD, with D3's dispersion, relaxed 32 placings, and has a work of separation of 1.43 J/m² for this one", "PtSb ends, before relaxing and in one cell of its face, in Sb, Pt₂ at 1.2 Å, Sb at 2.4 Å", "ZrGe₂ ends, before relaxing and in one cell of its face, in Ge, Ge at 0.4 Å, Zr₂ at 1.2 Å, Ge at 2.1 Å"], "other_endings": [], "bonding": "shortest distance across 2.67 Å (Ge–Pt, the film's atom first); contacts within 1.17 times their covalent radii and 0.7 Å of both atoms' shortest: Ge–Pt 6.5 per nm² at 2.67–2.86 Å, Ge–Sb 6.5 per nm² at 2.88–2.95 Å, Zr–Sb 4.4 per nm² at 2.91–2.95 Å", "structure": {"cell_A": [[8.32, 5.52, 0.0], [-8.32, 5.52, 0.0], [0.0, 0.0, 40.32]], "symbols": "Sb Pt Pt Sb Sb Pt Pt Sb Sb Pt Pt Sb Sb Pt Pt Sb Sb Pt Pt Sb Sb Pt Pt Sb Sb Pt Pt Sb Sb Pt Pt Sb Sb Pt Pt Sb Sb Pt Pt Sb Sb Pt Pt Sb Sb Pt Pt Sb Sb Pt Pt Sb Sb Pt Pt Sb Sb Pt Pt Sb Sb Pt Pt Sb Ge Ge Zr Zr Ge Ge Ge Ge Zr Zr Ge Ge Ge Ge Zr Zr Ge Ge Ge Ge Zr Zr Ge Ge Ge Ge Zr Zr Ge Ge Ge Ge Zr Zr Ge Ge Ge Ge Zr Zr Ge Ge Ge Ge Zr Zr Ge Ge Ge Ge Zr Zr Ge Ge Ge Ge Zr Zr Ge Ge Ge Ge Zr Zr Ge Ge Ge Ge Zr Zr Ge Ge", "substrate_atoms": 64, "positions_from_the_learned_potential_A": [[-4.16, 6.9, 6.56], [-2.09, 5.53, 7.77], [-2.08, 8.27, 7.77], [-0.0, 9.66, 8.81], [-2.08, 6.9, 10.1], [-0.0, 5.52, 11.26], [-0.0, 8.28, 11.26], [6.24, 4.14, 12.44], [-4.16, 6.9, 13.65], [-2.08, 5.52, 14.83], [-2.08, 8.28, 14.83], [-0.0, 9.66, 15.97], [-1.96, 6.91, 17.22], [-4.05, 5.55, 18.32], [-4.05, 8.25, 18.36], [6.25, 4.16, 19.49], [0.0, 1.38, 6.56], [-6.25, 5.53, 7.77], [2.08, 2.75, 7.77], [4.16, 4.14, 8.81], [-6.24, 6.9, 10.1], [-4.16, 5.52, 11.26], [4.16, 2.76, 11.26], [2.08, 4.14, 12.44], [0.0, 1.38, 13.65], [-6.23, 5.52, 14.81], [2.1, 2.77, 14.82], [4.16, 4.17, 16.05], [-6.19, 6.91, 17.18], [8.25, 5.57, 18.23], [-0.07, 2.73, 18.24], [2.08, 3.84, 19.45], [0.0, 6.9, 6.56], [2.07, 5.53, 7.77], [2.08, 8.27, 7.77], [-4.16, 4.14, 8.81], [2.08, 6.9, 10.1], [4.16, 5.52, 11.26], [-4.16, 2.76, 11.26], [2.08, 9.66, 12.44], [0.0, 6.9, 13.65], [2.09, 5.53, 14.85], [2.08, 8.28, 14.85], [-4.16, 4.11, 16.04], [2.08, 6.9, 17.26], [0.08, 5.5, 18.38], [0.08, 8.31, 18.38], [-6.23, 4.46, 19.44], [4.16, 6.9, 6.56], [6.23, 5.53, 7.77], [-2.08, 2.75, 7.77], [-0.0, 4.14, 8.81], [6.24, 6.9, 10.1], [-0.0, 11.04, 11.26], [-0.0, 2.76, 11.26], [-2.08, 4.14, 12.44], [4.16, 6.9, 13.65], [6.22, 5.53, 14.84], [-2.1, 2.76, 14.84], [-0.0, 4.15, 15.97], [6.08, 6.91, 17.27], [4.02, 5.52, 18.53], [4.02, 8.29, 18.53], [-2.08, 4.14, 19.49], [5.07, 5.08, 33.76], [1.22, 5.08, 33.47], [-1.45, 8.76, 32.61], [3.3, 3.24, 32.43], [0.53, 3.24, 31.8], [5.3, 5.08, 31.26], [2.91, 5.08, 30.43], [-0.38, 8.76, 29.97], [-3.13, 8.76, 29.21], [1.54, 3.24, 28.96], [7.12, 5.08, 28.25], [3.72, 5.08, 27.86], [1.36, 5.09, 26.95], [-2.04, 8.77, 26.55], [3.54, 3.23, 25.83], [-0.1, 10.62, 25.57], [5.45, 5.05, 24.82], [2.1, 5.03, 24.43], [-0.29, 8.76, 23.58], [4.54, 3.27, 22.88], [1.78, 3.25, 22.31], [6.6, 5.1, 22.22], [3.83, 5.41, 21.25], [0.16, 5.26, 21.03], [-3.25, 6.92, 33.76], [1.22, 1.4, 33.47], [-1.45, 5.08, 32.61], [-5.02, 5.08, 32.43], [0.53, 10.6, 31.8], [-3.02, 6.92, 31.26], [-5.41, 6.92, 30.43], [-0.38, 5.08, 29.97], [-3.13, 5.08, 29.21], [-6.78, 5.08, 28.96], [-1.2, 6.92, 28.25], [-4.6, 6.92, 27.86], [1.36, 1.41, 26.95], [-2.04, 5.09, 26.55], [-4.78, 5.09, 25.83], [-0.11, 6.93, 25.6], [-2.89, 6.93, 24.76], [-6.12, 6.92, 24.33], [-0.29, 5.1, 23.57], [-3.78, 5.06, 22.88], [-6.53, 5.08, 22.31], [-1.79, 6.93, 22.19], [-4.45, 6.93, 21.03], [-0.04, 1.4, 20.74], [-3.25, 3.24, 33.76], [1.22, 8.76, 33.47], [-1.45, 1.4, 32.61], [3.3, 6.92, 32.43], [0.53, 6.92, 31.8], [-3.02, 3.24, 31.26], [2.91, 8.76, 30.43], [-0.38, 1.4, 29.97], [5.19, 6.92, 29.21], [1.54, 6.92, 28.96], [-1.2, 3.24, 28.25], [-4.6, 3.24, 27.86], [1.36, 8.77, 26.95], [-2.04, 1.41, 26.55], [3.53, 6.92, 25.84], [-0.1, 3.23, 25.57], [-2.87, 3.28, 24.81], [2.11, 8.82, 24.43], [-0.15, 1.41, 23.48], [4.66, 6.92, 23.18], [1.82, 6.92, 22.59], [-1.72, 3.23, 22.23], [3.83, 8.44, 21.26], [0.17, 8.58, 21.04]], "relaxed_positions_A": [[-4.16, 6.9, 6.56], [-2.09, 5.53, 7.77], [-2.08, 8.27, 7.77], [-0.0, 9.66, 8.81], [-2.08, 6.9, 10.1], [-0.0, 5.52, 11.26], [0.0, 8.28, 11.26], [6.24, 4.14, 12.44], [-4.16, 6.9, 13.65], [-2.07, 5.52, 14.83], [-2.07, 8.28, 14.83], [0.0, 9.66, 15.95], [-1.94, 6.91, 17.21], [-4.03, 5.56, 18.31], [-4.02, 8.23, 18.37], [6.25, 4.19, 19.46], [0.0, 1.38, 6.56], [-6.25, 5.53, 7.77], [2.08, 2.75, 7.77], [4.16, 4.14, 8.81], [-6.24, 6.9, 10.1], [-4.16, 5.52, 11.26], [4.16, 2.76, 11.26], [2.08, 4.14, 12.44], [0.0, 1.38, 13.65], [-6.21, 5.51, 14.8], [2.11, 2.77, 14.81], [4.16, 4.16, 16.05], [-6.18, 6.91, 17.16], [8.24, 5.57, 18.22], [-0.09, 2.72, 18.23], [2.07, 3.8, 19.44], [0.0, 6.9, 6.56], [2.07, 5.53, 7.77], [2.08, 8.27, 7.77], [-4.16, 4.14, 8.81], [2.08, 6.9, 10.1], [4.16, 5.52, 11.26], [-4.16, 2.76, 11.26], [2.08, 9.66, 12.44], [0.0, 6.9, 13.65], [2.08, 5.53, 14.85], [2.07, 8.27, 14.84], [-4.16, 4.11, 16.03], [2.07, 6.9, 17.24], [0.09, 5.49, 18.37], [0.09, 8.33, 18.37], [-6.24, 4.5, 19.43], [4.16, 6.9, 6.56], [6.23, 5.53, 7.77], [-2.08, 2.75, 7.77], [-0.0, 4.14, 8.81], [6.24, 6.9, 10.1], [-0.0, 11.04, 11.26], [0.0, 2.76, 11.26], [-2.08, 4.14, 12.44], [4.16, 6.9, 13.65], [6.21, 5.53, 14.83], [-2.11, 2.75, 14.83], [-0.0, 4.15, 15.96], [6.06, 6.9, 17.26], [3.98, 5.49, 18.53], [3.99, 8.31, 18.52], [-2.08, 4.11, 19.45], [5.08, 5.08, 33.77], [1.23, 5.08, 33.47], [-1.45, 8.76, 32.62], [3.31, 3.24, 32.44], [0.54, 3.24, 31.81], [5.31, 5.08, 31.27], [2.92, 5.08, 30.44], [-0.38, 8.76, 29.98], [-3.12, 8.76, 29.21], [1.55, 3.24, 28.97], [7.12, 5.08, 28.26], [3.73, 5.08, 27.87], [1.37, 5.09, 26.95], [-2.03, 8.77, 26.56], [3.54, 3.23, 25.83], [-0.09, 10.63, 25.58], [5.46, 5.06, 24.83], [2.09, 5.04, 24.44], [-0.3, 8.78, 23.56], [4.54, 3.27, 22.91], [1.77, 3.26, 22.32], [6.57, 5.12, 22.2], [3.77, 5.36, 21.28], [0.14, 5.25, 21.02], [-3.24, 6.92, 33.77], [1.23, 1.4, 33.47], [-1.45, 5.08, 32.62], [-5.01, 5.08, 32.44], [0.54, 10.6, 31.81], [-3.01, 6.92, 31.27], [-5.4, 6.92, 30.44], [-0.38, 5.08, 29.98], [-3.12, 5.08, 29.21], [-6.77, 5.08, 28.97], [-1.2, 6.92, 28.26], [-4.59, 6.92, 27.87], [1.37, 1.41, 26.95], [-2.03, 5.09, 26.56], [-4.78, 5.09, 25.83], [-0.1, 6.93, 25.59], [-2.88, 6.93, 24.77], [-6.19, 6.92, 24.37], [-0.3, 5.08, 23.56], [-3.78, 5.06, 22.9], [-6.55, 5.07, 22.31], [-1.78, 6.93, 22.18], [-4.47, 6.94, 21.12], [-0.09, 1.4, 20.73], [-3.24, 3.24, 33.77], [1.23, 8.76, 33.47], [-1.45, 1.4, 32.62], [3.31, 6.92, 32.44], [0.54, 6.92, 31.81], [-3.01, 3.24, 31.27], [2.92, 8.76, 30.44], [-0.38, 1.4, 29.98], [5.2, 6.92, 29.21], [1.55, 6.92, 28.97], [-1.2, 3.24, 28.26], [-4.59, 3.24, 27.87], [1.37, 8.77, 26.95], [-2.03, 1.41, 26.56], [3.52, 6.92, 25.86], [-0.09, 3.23, 25.58], [-2.86, 3.27, 24.83], [2.09, 8.81, 24.43], [-0.18, 1.41, 23.48], [4.63, 6.92, 23.16], [1.78, 6.92, 22.58], [-1.75, 3.21, 22.2], [3.77, 8.49, 21.29], [0.15, 8.6, 21.03]], "largest_force_eV_per_A": 0.022}, "run_times": ["structure search with the learned potential PET-MAD and D3 (136 atoms): 176 s on 16 vCPUs (AMD EPYC).", "r²SCAN+rVV10 relaxation of a slab in our DFT code, 3 runs (64 to 136 atoms): 72 to 689 s each on 16 vCPUs (Intel Xeon).", "r²SCAN+rVV10 single point of a slab in our DFT code, 3 runs (64 to 136 atoms): 77 to 584 s each on 16 vCPUs (AMD EPYC, Intel Xeon)."]}